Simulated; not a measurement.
{"defect": "a vacancy of O", "place": "0.4 Å into the amorphous GeO₂ from interface 1, Ge(001) under GeO₂", "stack": "GeO₂ on Ge(001)", "series": ["the O vacancy in a stack of GeO₂ on Ge(001), by its depth at interface 1, Ge(001) under GeO₂"], "model": "The clean cell has 193 atoms and is 11.4 × 11.4 Å in the plane. It repeats 18 Å of Ge and 11 Å of amorphous GeO₂, with no vacuum. In the plane the Ge has r²SCAN's lattice constant (a = 5.677 Å). The film is one small, fully bonded network of about 3.6 g/cm³, which stands in for the glass. The channel's atoms with one, two and three bonds to O number 4, 4 and 0 at interface 1, and 1, 4 and 3 at interface 2. The cell is one of 48 networks that were annealed by switching bonds under a model of springs, with six H atoms on chosen sorts of site. The learned potential PET-MAD relaxed the lowest, and r²SCAN chose among eight for a low energy, a clean gap, a small field in the channel and a usual density. The cell was aged until 47 anneals and pushes with PET-MAD proposed nothing that r²SCAN put 0.01 eV lower. r²SCAN then relaxed its atoms and its period. A real interface has many local structures, and this is only one.", "method": "Plane-wave PAW DFT in our DFT code, with waves that fade out about a cutoff of 510 eV and end at 561, the one k-point (¼, ¼, ¼) and 0.01 eV of Gaussian smearing. The meta-GGA r²SCAN and the screened hybrid HSE06 each relaxed all the atoms, at a fixed lattice. The learned potential PET-MAD, which knows no charge, relaxed 48 starts near this site and proposed 18 forms. Rough neutral single points, and then the relaxed states' orbitals, suggested which charges could be stable with the Fermi level between about -1.6 and 1.6 eV on HSE06's scale below. No charge past ±4 was tried, nor past ±2 in a cell that differs from the clean one only by an O atom or an added H. r²SCAN relaxed the likeliest forms, and some that were built by rule, with the charge +2, +1, 0, −1 or −2. In each charge that it held, it also relaxed any new form among the lowest two that another learned potential found from those forms and 32 or more distortions. That search had two rounds, whose starts and forms are counted together, repeats included. The second had more and other distortions, and handed up to twice as many forms to r²SCAN. In the end each charge's Gaussian was moved across the layers from the defect's centre, by its fitted dipole over that charge and by 4 Å at most. The dipole was fitted again there, and that correction is the one used unless it gave a lower energy. The forms were then ranked again. HSE06 relaxed the lowest of them and further starts, with the charge +2, +1, 0, −1 or −2. Each charge's lowest state was then solved again, in every functional, with a free spin and a search for lower electronic states. A charge counts only if it stays at the defect. Its periodic images are removed by this study's own solution of Komsa and Pasquarello's model, with a Gaussian charge and a fitted dipole between layers of calculated permittivity, lined up at the far atoms. As a check, HSE06 relaxed each state again in a cell of twice the area, without that search. A layer's band edges are calculated apart, in the same functional on a k-mesh, and lined up by the potential at its inner atoms. They are the bulk material's, and lack a thin layer's confinement, though a monolayer's are those of the lone sheet. A crystal's have r²SCAN's shift from spin–orbit coupling, which nothing else has, and a glass's lie in the tails of its bands. No energy has vibrations or temperature.", "known_errors": "Against 10 measured levels of dangling bonds at Si and SiC under SiO₂, HSE06 was 0.58 eV off on average (28% of the gap). That failed our check, as it did no better between like cases than predicting no change. On Si its +1/0 levels were on average 0.31 eV too low (28%), and its 0/−1 levels 0.13 eV too high (12%). On SiC those of a C adatom over a second-layer C, which may not be the measured centre, were 2.01 eV too high (62%). Against 46 measured levels of main-group defects in bulk crystals, placed in the middle of such stacks' channels, HSE06 gave a value for 43, and was 0.13 eV off on average (7% of the gap). That missed our marks, but beat predicting no change between like cases. Against 24 measured levels of transition metals placed likewise, HSE06 was 0.18 eV off on average (13% of the gap). That passed our check. Against 9 measured levels in insulators, which are less surely assigned, HSE06 gave a value for 7, and was 0.54 eV off on average (8% of the insulator's calculated gap), mostly too low. That missed our marks, but beat predicting no change between like cases. Against 36 measured valence offsets at insulators, HSE06 was 0.73 eV off on average (36% of their size), mostly too low. That missed our marks, but beat predicting no change between like cases. HSE06's isotropic hyperfine couplings were a median of 22% from 9 measured ones. That missed our marks, but beat predicting no change between like cases. This stack's HSE06 barrier for holes from Ge into amorphous GeO₂, as a mean over its interfaces, is 0.64 eV (16%) under the median of 3 laboratories' measurements, which span 0.9 eV. A 4×4 k-mesh moved r²SCAN's formation energies of seven defects by up to 0.03 eV (about 1%) in a stack on Si that is 12 Å wide, and a Si vacancy's by 0.18 eV (about 5%) in one of 11 Å. The search for forms had one round unless the method says two, and it can miss a lower one, above all in a glass. After one round, a harder search put some charge over 0.1 eV lower in r²SCAN in 18 of 70 random defects, by 0.55 eV on average (19% of those formation energies) and up to 1.3. After two, a third round did so in 8 of 50 others, by 0.47 eV on average (23% of those formation energies) and up to 1.0. A state with fewer than two unpaired electrons had our DFT code's light search for lower electronic states, and its standard one lowered none of 180 such states. In 139 defects, VASP's r²SCAN levels on the same structures differed by 0.02 eV on average (0.8% of the first layer's HSE06 gap).", "notes": ["A cell of twice the area moves HSE06's energy of charge +2 by +0.16 eV, so the values aren't converged to better than that.", "The defect may have further levels in its own layer's wider gap, since a charge whose orbital lies in the bands of Ge can't be kept on it here.", "At a level outside the gap of Ge, one of the two charges would in time give its carrier to those bands. It stays at the defect here, since this thin cell's gap is wider or its own atoms hold it."], "conventions": "Edges, levels and orbitals count from each functional's own valence edge of Ge, where that layer comes nearest to the defect. A formation energy has the Fermi level there, and exchanges atoms with O₂ molecules. Atoms keep their numbers in the clean stack. The near atoms' places count from the defect's centre, with z across the layers. Each is at its periodic image nearest that, so a bond may cross the cell's edge. An IAO charge is an atom's charge in our DFT code's intrinsic atomic orbitals. A distortion includes any shift of whole layers against each other, which so small a cell can exaggerate.", "the_site_in_the_clean_stack_in_HSE06": {"atoms": [{"atom": "O181", "bonds_angstrom": ["Ge 1.748", "Ge 1.778"], "bond_angles_degrees": [152.6], "iao_charge": -0.84}], "distances_between_its_neighbours_angstrom": [3.43]}, "band_edges_eV": {"HSE06": {"Ge": {"valence": 0.0, "conduction": 0.67}, "amorphous GeO₂": {"valence": -3.54, "conduction": 1.65}}, "HISS": {"Ge": {"valence": 0.0, "conduction": 0.93}, "amorphous GeO₂": {"valence": -4.04, "conduction": 2.24}}, "TASK": {"Ge": {"valence": 0.0, "conduction": 0.73}, "amorphous GeO₂": {"valence": -3.12, "conduction": 2.11}}, "r²SCAN": {"Ge": {"valence": 0.0, "conduction": 0.26}, "amorphous GeO₂": {"valence": -2.87, "conduction": 1.07}}, "G₀W₀ from HSE06, in the bulk crystal, on HSE06's scale, with no like correction to the defect's levels": {"known_error": "G₀W₀'s edges aren't shown to be better than the hybrids'.", "Ge": {"valence": -0.51, "conduction": 0.27}}}, "lowest held charges as the Fermi level rises through the gap of Ge": {"HSE06": ["0"], "HISS": ["0"], "TASK": ["0"], "r²SCAN": ["0"]}, "charge_transition_levels": [{"charges": "+2/+1", "eV": {"HSE06": -0.11, "HISS": -0.01, "TASK": -0.38, "r²SCAN": -0.32}, "against Ge": {"under the valence edge": ["HSE06", "HISS", "TASK", "r²SCAN"]}, "in_HSE06": {"both_charges_can_be_the_lowest": false, "from the edges of Ge, eV": {"over_valence": -0.11, "under_conduction": 0.77}, "from the edges of amorphous GeO₂, eV": {"over_valence": 3.44, "under_conduction": 1.75}, "at the fixed atoms of charge +2": {"vertical_level_eV": 0.37, "relaxation_energy_eV": 0.47}}}, {"charges": "+2/0", "eV": {"HSE06": -0.32, "HISS": -0.17, "TASK": -0.58, "r²SCAN": -0.52}, "against Ge": {"under the valence edge": ["HSE06", "HISS", "TASK", "r²SCAN"]}, "in_HSE06": {"both_charges_can_be_the_lowest": true, "that without the shift of the whole Ge against the rest": 20.1, "note": "The two charges differ in their bonds, so the distortion and any relaxation energy include that rebonding, which may have a barrier.", "from the edges of Ge, eV": {"over_valence": -0.32, "under_conduction": 0.98}, "from the edges of amorphous GeO₂, eV": {"over_valence": 3.22, "under_conduction": 1.96}}}, {"charges": "+1/0", "eV": {"HSE06": -0.53, "HISS": -0.32, "TASK": -0.77, "r²SCAN": -0.72}, "against Ge": {"under the valence edge": ["HSE06", "HISS", "TASK", "r²SCAN"]}, "in_HSE06": {"both_charges_can_be_the_lowest": false, "that without the shift of the whole Ge against the rest": 18.8, "note": "The two charges differ in their bonds, so the distortion and any relaxation energy include that rebonding, which may have a barrier.", "from the edges of Ge, eV": {"over_valence": -0.53, "under_conduction": 1.2}, "from the edges of amorphous GeO₂, eV": {"over_valence": 3.01, "under_conduction": 2.18}, "at the fixed atoms of charge +1": {"relaxation_energy_eV": 1.08}, "eV in a cell of twice the area": -0.56}}, {"charges": "0/−1", "eV": {"HSE06": 1.03, "HISS": 1.42, "TASK": 1.15, "r²SCAN": 0.66}, "against Ge": {"over the conduction edge": ["HSE06", "HISS", "TASK", "r²SCAN"]}, "in_HSE06": {"both_charges_can_be_the_lowest": false, "mass_weighted_distortion_angstrom_root_u": 14.6, "note": "The two charges differ in their bonds, so the distortion and any relaxation energy include that rebonding, which may have a barrier.", "from the edges of Ge, eV": {"over_valence": 1.03, "under_conduction": -0.36}, "from the edges of amorphous GeO₂, eV": {"over_valence": 4.57, "under_conduction": 0.62}, "at the fixed atoms of charge −1": {"vertical_level_eV": 0.16}, "eV in a cell of twice the area": 1.06}}, {"charges": "0/−2", "eV": {"HSE06": 0.79, "HISS": 1.05, "TASK": 0.86, "r²SCAN": 0.5}, "against Ge": {"over the conduction edge": ["HSE06", "HISS", "TASK", "r²SCAN"]}, "in_HSE06": {"both_charges_can_be_the_lowest": true, "mass_weighted_distortion_angstrom_root_u": 19.9, "note": "The two charges differ in their bonds, so the distortion and any relaxation energy include that rebonding, which may have a barrier.", "from the edges of Ge, eV": {"over_valence": 0.79, "under_conduction": -0.12}, "from the edges of amorphous GeO₂, eV": {"over_valence": 4.33, "under_conduction": 0.86}, "eV in a cell of twice the area": 0.8}}, {"charges": "−1/−2", "eV": {"r²SCAN": 0.35}, "against Ge": {"in the gap": ["HSE06", "HISS", "TASK"], "over the conduction edge": ["r²SCAN"]}, "in_HSE06": {"both_charges_can_be_the_lowest": false, "mass_weighted_distortion_angstrom_root_u": 10.3, "note": "The two charges differ in their bonds, so the distortion and any relaxation energy include that rebonding, which may have a barrier.", "from the edges of Ge, eV": {"under_conduction": 0.12}, "from the edges of amorphous GeO₂, eV": {"over_valence": 4.09, "under_conduction": 1.1}, "at the fixed atoms of charge −1": {"relaxation_energy_eV": 0.32}, "at the fixed atoms of charge −2": {"vertical_level_eV": 0.15, "relaxation_energy_eV": 0.4}, "eV in a cell of twice the area": 0.54}}], "U = E(q+1) + E(q−1) − 2E(q), in eV, by q": {"+1": {"r²SCAN": -0.41}, "0": {"HSE06": 1.56, "HISS": 1.74, "TASK": 1.92, "r²SCAN": 1.38}, "−1": {"HSE06": -0.48, "HISS": -0.74, "TASK": -0.58, "r²SCAN": -0.3}}, "charge_states": [{"charge": "+2", "formation_energy_eV": {"HSE06": 3.94, "HISS": 3.96, "r²SCAN": 4.43}, "in_HSE06": {"net_spin_moment_mu_B": 0, "atoms": [{"atom": "Ge121", "bonds_angstrom": {"O183": 1.698, "O167": 1.723, "O185": 1.728, "O186": 1.853}, "bond_angles_degrees": [92.8, 103.3, 109.7, 111.9, 117.1, 118.0], "iao_charge": 1.68, "iao_charge_in_the_clean_stack": 1.65}, {"atom": "Ge95", "bonds_angstrom": {"O170": 1.725, "Ge85": 2.403, "Ge84": 2.422}, "bond_angles_degrees": [109.2, 110.4, 129.8], "iao_charge": 0.73, "iao_charge_in_the_clean_stack": 0.94}], "distances_across_the_defect_angstrom": {"Ge121–Ge95": 5.22}, "new_bonds_angstrom": {"Ge121–O186": 1.85}, "largest_move_of_a_host_atom_angstrom": {"within 5 Å": 1.33, "beyond": 0.41}, "localised_orbitals": [{"eV": 0.35, "spin": "both", "filling": 0.0, "share_on_the_near_atoms": 0.63, "largest_shares": {"Ge95": 0.41}}], "included_correction_for_periodic_images_eV": 0.32, "near_atoms_angstrom": {"Ge95": [-0.91, -1.26, -1.73], "O164": [0.66, -2.12, 1.43], "O150": [1.95, 2.18, 0.09], "O183": [-0.93, 2.38, 1.54], "O167": [-0.72, -0.19, 2.91], "Ge121": [-0.13, 1.41, 2.68], "Ge119": [-0.72, -1.88, 2.49], "O170": [-1.94, -2.38, -0.93], "Ge84": [-2.19, 0.64, -2.53], "O185": [1.6, 1.47, 2.72], "O144": [-2.28, -2.18, 1.82], "Ge97": [-1.77, 3.34, 0.27], "Ge85": [0.89, -2.44, -2.79], "Ge122": [2.79, 2.1, 1.61], "Ge96": [2.73, 2.45, -1.51], "Ge92": [-3.53, 1.95, -0.8], "Ge127": [2.01, -3.26, 1.62], "O186": [-0.61, 1.93, 4.39]}}, "change of HSE06's formation energy in a cell of twice the area, eV": 0.16}, {"charge": "+1", "formation_energy_eV": {"HSE06": 3.83, "HISS": 3.95, "r²SCAN": 4.12}, "in_HSE06": {"net_spin_moment_mu_B": 1, "atoms": [{"atom": "Ge121", "bonds_angstrom": {"O183": 1.694, "O185": 1.727, "O167": 1.731, "O186": 1.865}, "bond_angles_degrees": [90.1, 102.3, 109.3, 109.8, 119.2, 120.2], "iao_charge": 1.67, "iao_charge_in_the_clean_stack": 1.65}, {"atom": "Ge95", "bonds_angstrom": {"O170": 1.773, "Ge85": 2.453, "Ge84": 2.47}, "bond_angles_degrees": [98.9, 104.3, 112.5], "iao_charge": 0.48, "iao_charge_in_the_clean_stack": 0.94}], "distances_across_the_defect_angstrom": {"Ge121–Ge95": 4.68}, "new_bonds_angstrom": {"Ge121–O186": 1.86}, "largest_move_of_a_host_atom_angstrom": {"within 5 Å": 1.29}, "hirshfeld_spins": {"Ge95": 0.47, "Ge84": 0.1, "Ge85": 0.08}, "hyperfine_couplings_MHz": [{"atom": "Ge95", "isotope": "Ge-73", "isotropic": -198.3, "principal_values": [-243.6, -176.0, -175.4]}, {"atom": "O170", "isotope": "O-17", "isotropic": -23.9, "principal_values": [-42.4, -15.1, -14.3]}, {"atom": "Ge84", "isotope": "Ge-73", "isotropic": -20.7, "principal_values": [-31.9, -15.5, -14.6]}, {"atom": "Ge85", "isotope": "Ge-73", "isotropic": -14.4, "principal_values": [-23.3, -10.4, -9.6]}], "localised_orbitals": [{"eV": -0.65, "spin": "up", "filling": 1.0, "share_on_the_near_atoms": 0.53, "largest_shares": {"Ge95": 0.29, "Ge84": 0.08, "Ge85": 0.07, "O170": 0.05}}, {"eV": 0.56, "spin": "down", "filling": 0.0, "share_on_the_near_atoms": 0.6, "largest_shares": {"Ge95": 0.33, "Ge84": 0.09, "Ge85": 0.08}}], "included_correction_for_periodic_images_eV": 0.16, "near_atoms_angstrom": {"Ge95": [-0.75, -1.1, -1.25], "O164": [0.67, -2.16, 1.45], "O183": [-1.01, 2.28, 1.51], "O150": [1.95, 2.21, 0.08], "Ge121": [-0.13, 1.4, 2.65], "O167": [-0.61, -0.22, 3.02], "O170": [-1.87, -2.42, -0.86], "Ge119": [-0.69, -1.9, 2.52], "Ge84": [-2.14, 0.52, -2.5], "O185": [1.59, 1.53, 2.71], "O144": [-2.29, -2.12, 1.9], "Ge85": [0.79, -2.33, -2.71], "Ge97": [-1.79, 3.31], "Ge122": [2.79, 2.13, 1.59], "Ge96": [2.73, 2.47, -1.53], "Ge92": [-3.51, 1.91, -0.88], "Ge127": [2.02, -3.3, 1.6], "O186": [-0.63, 1.94, 4.37]}}, "change of HSE06's formation energy in a cell of twice the area, eV": 0.04}, {"charge": "0", "formation_energy_eV": {"HSE06": 3.3, "HISS": 3.63, "r²SCAN": 3.39}, "in_HSE06": {"net_spin_moment_mu_B": 0, "atoms": [{"atom": "Ge121", "bonds_angstrom": {"O183": 1.765, "O167": 1.781, "O185": 1.797, "Ge95": 2.679}, "bond_angles_degrees": [97.4, 105.0, 105.2, 106.1, 111.7, 128.5], "iao_charge": 1.25, "iao_charge_in_the_clean_stack": 1.65}, {"atom": "Ge95", "bonds_angstrom": {"O170": 1.795, "Ge84": 2.471, "Ge85": 2.506, "Ge121": 2.679}, "bond_angles_degrees": [100.5, 102.0, 107.3, 107.7, 108.0, 127.9], "iao_charge": 0.46, "iao_charge_in_the_clean_stack": 0.94}], "distances_across_the_defect_angstrom": {"Ge121–Ge95": 2.68}, "new_bonds_angstrom": {"Ge95–Ge121": 2.68}, "largest_move_of_a_host_atom_angstrom": {"within 5 Å": 0.48, "beyond": 0.27}, "included_correction_for_periodic_images_eV": 0.0, "near_atoms_angstrom": {"Ge121": [-0.07, 0.5, 1.17], "Ge95": [-0.67, -0.87, -1.06], "O183": [-0.78, 2.11, 1.15], "O185": [1.53, 0.7, 1.95], "O167": [-0.88, -0.36, 2.5], "O170": [-1.89, -2.11, -0.61], "O164": [0.3, -2.57, 1.34], "O150": [2.02, 2.24, -0.14], "Ge84": [-2.04, 0.6, -2.5], "Ge119": [-0.95, -2.09, 2.5], "Ge85": [0.88, -2.17, -2.54], "Ge122": [2.76, 1.78, 1.37], "Ge97": [-1.66, 3.25, 0.12], "Ge92": [-3.45, 1.99, -0.94], "Ge96": [2.81, 2.51, -1.71], "O144": [-2.61, -2.44, 2.18], "Ge127": [1.82, -3.44, 1.63]}}, "change of HSE06's formation energy in a cell of twice the area, eV": 0.01, "higher_forms_without_the_electronic_search": {"r²SCAN": [{"eV_higher": 0.52, "net_spin_moment_mu_B": 0, "new_bonds_angstrom": {"Ge121–O186": 1.88}}]}}, {"charge": "−1", "formation_energy_eV": {"HSE06": 4.33, "HISS": 5.05, "r²SCAN": 4.05}, "in_HSE06": {"net_spin_moment_mu_B": 1, "atoms": [{"atom": "Ge121", "bonds_angstrom": {"O183": 1.82, "O185": 1.834, "O167": 2.058}, "bond_angles_degrees": [87.2, 102.2, 113.2], "iao_charge": 0.98, "iao_charge_in_the_clean_stack": 1.65}, {"atom": "Ge95", "bonds_angstrom": {"O170": 1.791, "Ge84": 2.497, "Ge85": 2.508}, "bond_angles_degrees": [96.8, 99.4, 105.6], "iao_charge": 0.45, "iao_charge_in_the_clean_stack": 0.94}], "distances_across_the_defect_angstrom": {"Ge121–Ge95": 3.21}, "new_bonds_angstrom": {"Ge125–O167": 2.02}, "largest_move_of_a_host_atom_angstrom": {"within 5 Å": 0.63, "beyond": 0.51}, "hirshfeld_spins": {"Ge95": 0.26, "Ge121": 0.15, "Ge85": 0.09, "Ge84": 0.07}, "hyperfine_couplings_MHz": [{"atom": "Ge121", "isotope": "Ge-73", "isotropic": -399.7, "principal_values": [-406.2, -396.7, -396.1]}, {"atom": "Ge95", "isotope": "Ge-73", "isotropic": -363.2, "principal_values": [-385.1, -352.6, -351.8]}, {"atom": "Ge85", "isotope": "Ge-73", "isotropic": -58.9, "principal_values": [-67.4, -55.2, -54.1]}, {"atom": "O167", "isotope": "O-17", "isotropic": -52.3, "principal_values": [-63.7, -46.8, -46.5]}], "localised_orbitals": [{"spin": "up", "filling": 1.0, "largest_shares": {"Ge95": 0.22, "Ge121": 0.14, "Ge85": 0.09, "Ge84": 0.07}}, {"eV": 0.96, "spin": "down", "filling": 0.0, "share_on_the_near_atoms": 0.41, "largest_shares": {"Ge95": 0.13, "Ge121": 0.08, "Ge85": 0.06, "Ge84": 0.04}}], "included_correction_for_periodic_images_eV": 0.05, "near_atoms_angstrom": {"Ge95": [-0.66, -0.95, -1.05], "Ge121": [0.0, 0.77, 1.58], "O164": [0.61, -2.26, 1.63], "O183": [-0.85, 2.38, 1.46], "O170": [-1.84, -2.26, -0.74], "O150": [2.01, 2.29, 0.0], "O185": [1.57, 1.23, 2.42], "Ge84": [-2.06, -2.47], "O167": [-0.49, -0.28, 3.29], "Ge119": [-1.95, 2.8], "Ge85": [0.8, -2.22, -2.64], "Ge97": [-1.72, 3.32, 0.27], "O144": [-2.27, -2.15, 2.11], "Ge122": [2.8, 2.03, 1.54], "Ge92": [-3.44, 1.97, -0.89], "Ge96": [2.78, 2.53, -1.59], "Ge127": [1.98, -3.36, 1.66]}}, "change of HSE06's formation energy in a cell of twice the area, eV": 0.04, "higher_forms_without_the_electronic_search": {"r²SCAN": [{"eV_higher": 0.15, "net_spin_moment_mu_B": 1, "new_bonds_angstrom": {"Ge121–O186": 2.27, "Ge125–O167": 1.85}, "broken_bonds_angstrom": {"Ge121–O167": 2.31}}, {"eV_higher": 0.49, "net_spin_moment_mu_B": 1, "new_bonds_angstrom": {"Ge121–O186": 2.05, "Ge125–O167": 1.8}, "broken_bonds_angstrom": {"Ge121–O167": 3.35}}, {"eV_higher": 0.8, "net_spin_moment_mu_B": 1, "new_bonds_angstrom": {"Ge84–Ge85": 2.61, "Ge92–Ge95": 2.55, "Ge125–O167": 2.18}, "broken_bonds_angstrom": {"Ge83–Ge92": 2.84, "Ge84–Ge92": 3.7, "Ge85–Ge95": 3.84}}]}}, {"charge": "−2", "formation_energy_eV": {"HSE06": 4.88, "HISS": 5.73, "r²SCAN": 4.4}, "in_HSE06": {"net_spin_moment_mu_B": 0, "atoms": [{"atom": "Ge121", "bonds_angstrom": {"O183": 1.846, "O185": 1.87}, "bond_angles_degrees": [99.8], "iao_charge": 0.86, "iao_charge_in_the_clean_stack": 1.65}, {"atom": "Ge95", "bonds_angstrom": {"O170": 1.821, "Ge85": 2.553, "Ge84": 2.557}, "bond_angles_degrees": [92.2, 94.3, 95.5], "iao_charge": 0.36, "iao_charge_in_the_clean_stack": 0.94}, {"atom": "O167", "bonds_angstrom": {"Ge119": 1.705, "Ge125": 1.803}, "bond_angles_degrees": [146.8], "iao_charge": -0.83, "iao_charge_in_the_clean_stack": -0.83}], "distances_across_the_defect_angstrom": {"Ge121–Ge95": 3.51}, "new_bonds_angstrom": {"Ge125–O167": 1.8}, "broken_bonds_angstrom": {"Ge121–O167": 2.49}, "largest_move_of_a_host_atom_angstrom": {"within 5 Å": 1.13, "beyond": 0.6}, "localised_orbitals": [{"eV": 0.22, "spin": "both", "filling": 1.0, "share_on_the_near_atoms": 0.65, "largest_shares": {"Ge95": 0.22, "Ge121": 0.11, "Ge84": 0.09, "Ge85": 0.09}}], "included_correction_for_periodic_images_eV": 0.2, "near_atoms_angstrom": {"Ge95": [-0.62, -0.94, -0.81], "Ge121": [-0.28, 1.16, 1.98], "O164": [0.63, -2.33, 1.7], "O150": [1.99, 2.24, -0.01], "O170": [-1.84, -2.29, -0.73], "Ge84": [-2.01, 0.48, -2.42], "O183": [-0.71, 2.87, 1.41], "O185": [1.48, 1.44, 2.54], "Ge85": [0.71, -2.14, -2.63], "Ge119": [-0.63, -2.13, 2.92], "O167": [-0.64, 3.69], "Ge122": [2.72, 2.09, 1.57], "O144": [-2.22, -2.2, 2.2], "Ge97": [-1.77, 3.47, 0.17], "Ge92": [-3.43, 1.95, -0.9], "Ge96": [2.75, 2.55, -1.58], "Ge127": [2.03, -3.4, 1.62], "Ge125": [-0.33, 0.29, 5.24]}}, "change of HSE06's formation energy in a cell of twice the area, eV": 0.03, "higher_forms_without_the_electronic_search": {"r²SCAN": [{"eV_higher": 0.26, "net_spin_moment_mu_B": 0, "new_bonds_angstrom": {"Ge121–O186": 2.07, "Ge125–O167": 1.8}, "broken_bonds_angstrom": {"Ge121–O167": 3.38}}, {"net_spin_moment_mu_B": 0, "new_bonds_angstrom": {"Ge92–O183": 1.75, "Ge121–O186": 2.07, "Ge125–O167": 1.94}, "broken_bonds_angstrom": {"Ge92–Ge97": 2.97, "Ge121–O183": 3.42}}]}}], "to_add_to_HSE06's_formation_energies_eV": {"with O from amorphous GeO₂ that is in equilibrium with the element Ge": -2.42}, "agreement_of_the_functionals": {"formation_energies_of_one_sign": "5 of 5"}, "run_times": ["r²SCAN relaxation in our DFT code, 28 runs (192 to 193 atoms): 118 to 578 s each on 16 vCPUs (AMD EPYC, AMD EPYC 9755, Intel Xeon, Intel Xeon 6975P-C).", "search of the defect's forms with the learned potential PET-MAD, 2 runs (192 atoms): 104 to 226 s each on 16 vCPUs (AMD EPYC, Intel Xeon).", "r²SCAN single point with a search for lower states in our DFT code, 6 runs (192 to 193 atoms): 145 to 288 s each on 16 vCPUs (AMD EPYC).", "r²SCAN rough single points on the proposed forms in our DFT code, 6 runs (192 atoms): 28 to 137 s each on 16 vCPUs (AMD EPYC).", "r²SCAN relaxation in our DFT code (192 atoms): 19 s on one H200.", "relaxations with a learned potential, and not DFT, 10 runs (192 atoms): 5 to 12 s each on one shared H100.", "HSE06 relaxation in our DFT code, 4 runs (192 to 193 atoms): 317 to 1,155 s each on 32 vCPUs (AMD EPYC, Intel Xeon).", "HSE06 single point with a search for lower states in our DFT code, 6 runs (192 to 193 atoms): 44 to 54 s each on one H200.", "HSE06 relaxation in our DFT code, 8 runs (192 to 386 atoms): 21 to 109 s each on one H200.", "HSE06 relaxation in our DFT code, 3 runs (192 to 385 atoms): 37 to 110 s each on one H100.", "HSE06 single point with a search for lower states in our DFT code, 2 runs (192 atoms): 48 to 50 s each on one H100.", "HSE06 single point with a search for lower states in our DFT code, 3 runs (192 atoms): 828 to 1,516 s each on 32 vCPUs (AMD EPYC, Intel Xeon).", "HISS single point with a search for lower states in our DFT code, 5 runs (192 to 193 atoms): 60 to 80 s each on one H200.", "HISS single point with a search for lower states in our DFT code (192 atoms): 892 s on 32 vCPUs (AMD EPYC).", "TASK single point with a search for lower states in our DFT code, 6 runs (192 to 193 atoms): 150 to 351 s each on 16 vCPUs (AMD EPYC)."]}